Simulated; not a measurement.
{"formula": "LaNi4Zn8", "space_group": "I4/mmm", "property": "Bader charges", "method": {"name": "r²SCAN, with Bader's analysis of the density", "program": "our DFT code", "known_error": "In our tests on over 100 crystals, our DFT code's and VASP's mean charges of an element differed by 0.01 e in the median, and by about 0.3 e at most, in perchlorates, where our DFT code's match a calculation with all the electrons."}, "notes": ["Sites are numbered by element in the order of the structure's list, and are given only where an element's atoms differ by 0.05 e or more.", "A Bader charge is not an oxidation state: in a salt it's usually smaller, and in an alloy it also counts how the atoms share the space.", "Our own script averages the atoms' charges, and gives any maximum of the density on a bond between two like atoms of a non-metal or metalloid to those atoms.", "Electrons between the atoms, as in an electride, count as an atom's unless the density has a maximum there."], "values": {"mean_charges_e": {"La": 1.45, "Ni": -0.4, "Zn": 0.02}, "charges_of_unlike_sites_e": {"Zn1": 0.06, "Zn2": -0.01}, "mean_basin_volumes_Å3": {"La": 20.1, "Ni": 13.5, "Zn": 13.9}}, "structure": {"cell": {"a": 8.615, "c": 4.99}, "sites": [["La", "2a", 0, 0, 0], ["Ni", "8f", 0.25, 0.25, 0.25], ["Zn", "8i", 0.347, 0, 0], ["Zn", "8j", 0.2683, 0.5, 0]], "relaxed_in": "r²SCAN", "starting_structure": "a calculated one from the Alexandria database"}, "ground_state": {"method": "r²SCAN", "program": "our DFT code", "energy_above_hull_meV_per_atom": 42, "magnetic_order": "none"}, "run_times": {"this_property": ["Our DFT code, r²SCAN single point with Bader charges (13 atoms, 500 k-points): 46 s on 4 vCPUs (AMD EPYC)."]}}